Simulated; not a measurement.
{"formula": "Fe4Ni15Rh", "space_group": "P4/mmm", "property": "plasma frequency and Fermi velocity", "method": {"name": "r²SCAN", "program": "The DFT code and BoltzTraP2 26.3.1", "known_error": "In our tests on 28 metals, its plasma frequencies missed the measured ones by 13% in the median and were mostly too high, most of all in the magnets Fe and FeSn, at 1.7 and 2.6 times the measured."}, "notes": ["BoltzTraP2 interpolated the bands from 1600 irreducible k-points. The sums over the Fermi surface are at 300 K, without spin–orbit coupling. The plasma frequency is Drude's, unscreened. All electrons are taken to have one mean free path λ, which isn't calculated. Correlations that make electrons heavier are left out.", "These are the figures of the magnetic order that is given, and can change much with that order.", "The remaining notes are on the crystal's structure and ground state.", "r²SCAN puts the magnetic metals Cr, Fe and Co too low in energy beside many of their compounds, so one that has been made can seem unstable, most of all where that element is among its competing phases.", "r²SCAN can give a metal moments that are too large, or that the real one lacks, and can choose the wrong order."], "caution": "The crystal's structure or ground state is in some doubt; see the notes after the results.", "values": {"plasma_frequency_eV": 5.39, "rms_fermi_velocity_1e5_m_per_s": 4.02, "resistivity_times_mean_free_path_1e-16_ohm_m2": 9.88, "lowest_plasma_frequency_eV": 5.1, "highest_plasma_frequency_eV": 5.53, "resistivity_times_mean_free_path_along_best_axis_1e-16_ohm_m2": 8.87, "resistivity_times_mean_free_path_along_worst_axis_1e-16_ohm_m2": 12.8, "spin_polarisation_of_current_percent": 69}, "structure": {"cell": {"a": 3.529, "c": 17.65}, "sites": [["Fe", "2g", 0, 0, 0.2027], ["Fe", "2g", 0, 0, 0.4009], ["Ni", "1c", 0.5, 0.5, 0], ["Ni", "2e", 0, 0.5, 0.5], ["Ni", "2h", 0.5, 0.5, 0.2026], ["Ni", "2h", 0.5, 0.5, 0.4009], ["Ni", "4i", 0, 0.5, 0.1039], ["Ni", "4i", 0, 0.5, 0.3018], ["Rh", "1a", 0, 0, 0]], "relaxed_in": "r²SCAN", "starting_structure": "a calculated one from the Alexandria database"}, "ground_state": {"method": "r²SCAN", "program": "dft", "energy_above_hull_meV_per_atom": 12, "magnetic_order": "ferromagnetic"}, "notes_on_the_results": {"notes": ["The plasma frequency is 5.53 eV in the ab plane and 5.10 along c, with a root mean square of 5.39.", "The resistivity times λ is 8.87 × 10⁻¹⁶ Ω m² in the ab plane and 12.8 along c, with a harmonic mean of 9.88.", "The mean plasma frequency is 4.96 eV for the majority spin and 2.11 eV for the minority spin, which add in squares. In these sums the two spins have 0.15 and 0.60 states per eV and atom, with root-mean-square velocities of 8.29 and 1.76 × 10⁵ m/s. With one relaxation time, the current's spin polarisation is 69%, in favour of the majority spin.", "The remaining notes are on the crystal's structure and ground state.", "The ground state leaves out spin–orbit coupling, which is strong on Rh, and can change or remove the moments, and with them the order and any gap."]}, "run_times": {"this_property": ["r²SCAN single point with band energies, 25 runs (20 atoms, 1,014 k-points, spin-polarised): from 44 s (bands at 56 k-points) to 3.0 min (bands at 157 k-points) on 16 vCPUs, summing to 42 min.", "BoltzTraP2, band interpolation and Boltzmann transport, 5 runs (20 atoms): from 33 s (38 bands, 56 irreducible k-points) to 71 s (45 bands, 1,600 irreducible k-points) on 4 vCPUs (AMD EPYC), summing to 4.4 min.", "Together these used 12 vCPU-hours."]}}